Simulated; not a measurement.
{"material": "amorphous Al₅₆Si₄₄ oxynitride with 5% N", "nominal_atomic_percent": {"Al": 20.91, "N": 3.13, "O": 59.53, "Si": 16.43}, "how_its_cells_were_made": "The learned potential PET-MAD-S 1.6 cooled 6 melts of about 100 atoms (starting temperature 3900 to 4200 K) at 86 to 92 K/ps, with its pressure corrected to DFT's, to 45% of their starting temperature, and then to 300 K in a few ps. VASP, in r²SCAN+rVV10 without spin, then relaxed each glass's atoms and volume at 0 K. Springs kept the hot anions from pairing. So fast a quench leaves more disorder than a real glass has, and the composition may really crystallise or unmix.", "cells": 6, "density": {"method": "The volume that VASP's r²SCAN+rVV10 gave after the learned potential's quench.", "known_error": "It was 4% from the measured density (root mean square) in 45 oxide glasses and dense films.", "g_per_cm3": 2.76}, "thermal_conductivity": {"method": "Calculated by the harmonic theory of Allen and Feldman, in r²SCAN+rVV10 without spin, by our plane-wave PAW DFT code. That relaxed each cell's atoms again at its volume, to 0.003 eV/Å, and found its force constants by perturbation theory, at 500 eV and Γ. They were interpolated to 4×4×4 wavevectors, with the long-ranged forces of the Born charges. A mode's diffusivity sums its couplings to the others by the heat flux, and we gave that sum's delta function a Gaussian's standard deviation of 1.5 to 1.6 meV, which is four spacings of the lower half of the modes. The modes have Bose–Einstein statistics, and the structure is frozen at every temperature. Anharmonicity, the long free paths of sound waves, any electrons' heat and a film's interfaces are left out.", "known_error": "It usually reads low, and it failed its check on films. For about 55 bulk oxide glasses at room temperature, it gave a median 0.8 of the measured value, and 0.65 to 1.1 for eight in ten. About a quarter of those were measured as diffusivities, which we multiplied by our own heat capacities. For 19 oxide and nitride films the median was 0.8 too, but that range was 0.5 to 1.6, and it predicted the changes between one laboratory's films no better than assuming none. In–Zn and In–Ga–Zn oxides read 0.45 to 0.75, and no oxide of Hf or Zr could be checked. Other temperatures are nearly unchecked, and the cold values can be much lower still, as Si₃N₄'s was at 100 K.", "numerical_tests": "In tests on three to fourteen oxide cells each, other k-points, a higher cutoff or HSE06 moved the value at 300 K by under 2%. Twice the atoms moved Al₂O₃'s by 2%, and SiO₂'s by −1 ± 8%. VASP's force constants, with our own sum, agreed within 3% in two cells.", "cautions": ["Some of these results are doubtful; see the notes after them."], "at_300_k_w_per_m_k": 1.13, "its_standard_error_over_the_cells": 0.04, "by_cell_at_300_k_w_per_m_k": {"1": 1.16, "2": 1.19, "3": 1.17, "4": 0.965, "5": 1.17, "6": 1.1}, "thermal_diffusivity_at_300_k_mm2_per_s": 0.536, "by_temperature_w_per_m_k": {"100 K": 0.482, "150 K": 0.722, "200 K": 0.899, "250 K": 1.03, "300 K": 1.13, "400 K": 1.26, "500 K": 1.33, "600 K": 1.38}, "notes_on_the_results": {"cautions": ["In cells 1 and 5, some interpolated modes away from Γ are imaginary, and are left out.", "In cell 2, halving or doubling the Gaussian changes the value at 100 K by 10%."]}}, "minimum_thermal_conductivity": {"method": "Cahill and Pohl's formula, for comparison, with the speeds of sound from Voigt's averages of VASP's r²SCAN+rVV10 elastic constants. For those a learned potential proposed how the ions follow a strain.", "known_error": "For about 75 oxides and nitrides, the value at 300 K was a median 1.0 times the measured one, and 0.7 to 1.6 for eight in ten. Such cells' Young's moduli average about a fifth under the measured ones, so the speeds are probably a tenth low.", "longitudinal_and_transverse_speeds_km_per_s": [6.88, 4.01], "at_300_k_w_per_m_k": 1.3, "at_high_temperature_w_per_m_k": 1.6}, "thermodynamics": {"method": "Our harmonic sums over the same r²SCAN+rVV10 modes of our DFT code, at constant volume.", "known_error": "They weren't checked against measurements. They leave out anharmonicity, expansion, the glass transition and the configurational entropy.", "heat_capacity_j_per_g_k": {"100 K": 0.24, "150 K": 0.404, "200 K": 0.546, "250 K": 0.664, "300 K": 0.761, "400 K": 0.902, "500 K": 0.993, "600 K": 1.05}, "vibrational_entropy_at_300_k_j_per_k_and_mole_of_atoms": 13.4, "zero_point_energy_mev_per_atom": 97.8}, "vibrations": {"method": "Our sums over the same harmonic r²SCAN+rVV10 modes and Allen–Feldman diffusivities of our DFT code, with the cells pooled. A participation ratio is 1 where all atoms share a mode's energy equally.", "known_error": "They weren't checked against measurements. In four cells of various glasses, VASP's wavenumbers agreed within about 5 cm⁻¹ (root mean square). So small a cell describes the lowest band poorly, and overstates a localised mode's participation ratio.", "columns": ["per cent of the modes", "their mean diffusivity in mm²/s", "per cent of the conductivity at 300 K", "their mean participation ratio at Γ", "per cent of the infrared intensity at Γ, by the Born charges of every cell"], "by_wavenumber_per_cm": {"0 to 100": [3.4, 1.116, 11.4, 0.38, 0.3], "100 to 200": [11.3, 0.745, 24.4, 0.48, 1.3], "200 to 300": [13.8, 0.612, 22.7, 0.48, 2.8], "300 to 400": [13.8, 0.516, 17.2, 0.48, 7.6], "400 to 500": [11.2, 0.406, 9.5, 0.46, 9.5], "500 to 600": [8.8, 0.377, 5.9, 0.38, 8.3], "600 to 700": [8.5, 0.325, 4.0, 0.34, 10.5], "700 to 800": [8.4, 0.269, 2.6, 0.3, 13.4], "800 to 900": [5.6, 0.193, 1.0, 0.18, 12.3], "900 to 1000": [4.7, 0.153, 0.5, 0.11, 8.3], "1000 to 1100": [5.4, 0.163, 0.4, 0.12, 14.2], "1100 to 1200": [4.2, 0.253, 0.4, 0.12, 10.1], "1200 to 1300": [0.7, 0.19, 0.0, 0.04, 1.3], "1300 to 1400": [0.1, 0.028, 0.0, 0.02, 0.2]}}, "dielectric_response": {"method": "Perturbation theory in r²SCAN+rVV10 by our DFT code, on a shifted 2×2×2 mesh, with the ions' part from the harmonic modes at Γ. One soft mode can dominate that part in a cell, so these are medians over every cell.", "known_error": "These weren't themselves checked against measurements. In 356 oxide cells both constants were a median 2% above those of a method in VASP, whose static constant erred by about 25% against measured oxides. That one was 1.6 to 1.8 times too high for five of nine films with much La or Zr, and only 0.4 to 0.6 of the four highest measured constants, those of Nb₂O₅, SrTa₂O₆, LaLuO₃ and a bismuth borate.", "electronic_dielectric_constant": 2.59, "static_dielectric_constant": 6.6, "mean_born_charges_e": {"Al": 2.76, "N": -2.01, "O": -1.74, "Si": 3.18}}, "run_times": ["r²SCAN+rVV10 relaxation, perturbation theory with a field and Allen–Feldman sums in our DFT code, 6 runs (99 to 102 atoms): 320 to 433 s each on 16 vCPUs (AMD EPYC)."]}